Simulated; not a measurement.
{"formula": "La2Rh5GaB2", "space_group": "P4/mbm", "property": "optical response and colour of a metal", "method": {"name": "r²SCAN", "program": "dft", "known_error": "In our tests on 21 metals, its reflectance near 633 nm missed the measured one by 4 percentage points in the median, but by 19 to 28 in copper, TiN and AuAl₂, and in an earlier test by 38 in VN."}, "notes": ["The spectrum is that of independent particles, without local fields or spin–orbit coupling. The free electrons' damping isn't calculated, but taken as 0.1 eV. The transitions between bands are smeared by 0.1 eV, and their lifetimes, which would smooth peaks and dips, are left out.", "A reflectance is a flat surface's at normal incidence, and the colour is that of its mirror reflection in daylight. They and ε are means over polarisations. The film is free-standing and has that mean ε, and the sunlight is AM1.5G. The sphere is far smaller than the wavelength, and a value for a range is a mean over photon energy. The dip is the lowest clear local minimum from 390 to 750 nm, and its place is only rough.", "r²SCAN misplaces the f levels of La, so the transitions from or to them are unreliable.", "The lowest plasmon is taken as the first energy at which ε₁ rises through zero with an ε₂ under 2, or under 5 if that zero is sharp. The strongest peak of energy loss can lie far higher. Over 8 eV ε₁ often grazes zero, so the plasmon can be many eV wide, and another zero could have counted. Its energy hasn't been tested against measurement."], "values": {"unscreened_plasma_energy_of_free_electrons_eV": 3.98, "least_unscreened_plasma_energy_over_polarisations_eV": 3.57, "polarisation_of_plasmon_and_onset": "along c", "lowest_plasmon_eV": 12.99, "interband_onset_eV": null, "reflectance_percent": {"450 nm": 43, "550 nm": 45, "633 nm": 45, "650 nm": 45}, "permittivity_at_633_nm": {"ε1": 7.4, "ε2": 17}, "dip_in_reflectance": {"wavelength_nm": 740, "reflectance_percent": 42}, "interband_ε2": {"0.5 eV": 46, "0.75 eV": 38, "1 eV": 20, "1.25 eV": 14, "1.5 eV": 13, "2 eV": 17, "3 eV": 15, "5 eV": 13}, "colour_CIELAB": {"L*": 73, "a*": 0, "b*": 2, "C*": 2}, "sunlight_absorbed_by_an_opaque_piece_percent": 49, "daylight_through_a_10_nm_film_percent": 28, "width_of_hyperbolic_range_eV": 0.0, "absorption_of_a_small_sphere_in_water_um2_per_um3": {"400 to 700 nm": 12, "700 to 1350 nm": 7.7}, "mean_interband_ε2_from_800_to_2500_nm": 25}, "structure": {"cell": {"a": 9.701, "c": 3.233}, "sites": [["La", "4g", 0.1776, 0.6776, 0], ["Rh", "2c", 0, 0.5, 0.5], ["Rh", "8j", 0.0693, 0.2246, 0.5], ["Ga", "2a", 0, 0, 0], ["B", "4g", 0.3799, 0.8799, 0]], "relaxed_in": "r²SCAN", "starting_structure": "a calculated one from the Alexandria database"}, "ground_state": {"method": "r²SCAN", "program": "dft", "energy_above_hull_meV_per_atom": 101, "magnetic_order": "none"}, "notes_on_the_results": {"notes": ["The free electrons' plasma energy is 3.98 eV (3.6 across c and 4.7 along c). The plasmon is given for light polarised along c, where the crystal conducts best. That polarisation's ε₁ first rises through zero at 1.57 eV, but with an ε₂ of 8.6 that is too damped to count as a plasmon. The lowest zero that is sharp, or has little loss, is the plasmon at 12.99 eV.", "Up to 8 eV, the mean ε₂ of the transitions between bands has a local peak of 17 at 2.0 eV. For light polarised along c, the ε₂ of the transitions between bands is already over 1 at 0.3 eV, the lowest energy that is looked at, so no onset is given. A clear window, in which it stays under 1 just above the plasmon, is looked for only where the plasmon lies under 5 eV.", "At 633 nm, by axis, ε is 7.3 + 21i across c and 7.5 + 9.2i along c. Depending on the polarisation, it reflects 50% across c and 35% along c, a contrast of 16 points by the unrounded values.", "Between 0.5 and 5 eV, a small sphere of it in water absorbs with its most prominent peak at 1.49 eV, where its cross-section for each volume is 10 μm² per μm³ and ε is −2.1 + 8.9i for the polarisation that absorbs most. By 5 eV that cross-section has risen further, to 37. The sphere's plasmon needs ε₁ near −3.5 and a small ε₂.", "From 1.13 eV to 1.56 eV, ε₁ is negative for one polarisation and positive for another, and that is the widest of several such stretches. But to count as hyperbolic it has to be larger in size than ε₂ in both, and no such range is 0.05 eV wide. Within that stretch it comes nearest at 1.43 eV, where ε is 6.7 + 16i across c and −4.1 + 9.3i along c."]}, "run_times": {"this_property": ["r²SCAN single point with independent-particle optics (20 atoms, 224 k-points, 112-point k-mesh for the optics, 321 bands, k·p interpolation between the k-points): 8.6 min on 4 vCPUs (Intel Xeon)."]}}